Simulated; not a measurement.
{"formula": "Sn", "space_group": "Fd-3m", "property": "relaxed structure and ground state", "method": {"name": "vdW-DF3-opt2", "program": "VASP 6.6.1", "in_general": "The crystal is relaxed with density functional theory in VASP, a plane-wave PAW code, using vdW-DF3-opt2, a nonlocal van der Waals functional, with spin. DFT starts from a learned potential's guess (PET-MAD or PET-OMat) where that lies near the starting structure, and from the starting structure too where the guess goes far. A few collinear magnetic orders are tried wherever a moment survives, and the relaxation keeps the starting symmetry unless such an order lowers it. All this is at 0 K, for perfectly ordered crystals, without zero-point energy, spin–orbit coupling or a Hubbard U. VASP gives the energies, forces and stresses, and our own optimiser moves the atoms and the cell, with the stress corrected for the finite cutoff."}, "structure": {"origin_choice": 2, "cell": {"a": 6.594}, "sites": [["Sn", "8a", 0.125, 0.125, 0.125]], "relaxed_in": "vdW-DF3-opt2", "starting_structure": "a measured one from the Crystallography Open Database", "before_relaxation": {"space_group": "Fd-3m", "origin_choice": 2, "cell": {"a": 6.491}, "sites": [["Sn", "8a", 0.125, 0.125, 0.125]]}}, "values": {"volume_Å3_per_atom": 35.85, "density_g_per_cm3": 5.5, "formation_energy_eV_per_atom": 0.013, "band_gap_eV": 0.0, "magnetic_order": "none"}, "measured": ["Measured at an unlisted temperature: a = 6.491 Å (Wyckoff, Crystal Structures, volume 1, 1963; COD 9008568). The relaxed volume is 4.8% larger."], "notes_on_the_results": {"notes": ["Relaxed Sn: space group Fd-3m, 2 atoms in the primitive cell, 35.85 Å³ per atom, 5.50 g/cm³", "Neighbours: Sn has 4 Sn at 2.86 Å [tetrahedron].", "Formation energy: 0.013 eV per atom, from white Sn (space group I4_1/amd; vdW-DF3-opt2 puts this form 13 meV per atom lower than grey Sn).", "Magnetism: no moments survive from a start with parallel spins.", "Band gap (vdW-DF3-opt2): none, as the valence and conduction bands overlap, by at least 0.26 eV. The density of states at the Fermi level, averaged over about 0.1 eV, is 0.08 per eV per atom."]}, "run_times": {"this_calculation": ["VASP, vdW-DF3-opt2 single point (2 atoms, 4×4×4 k-mesh, spin-polarised, light settings): 16 s on 16 vCPUs (Intel Xeon).", "The learned potential PET-OMat, finite-difference Hessian to precondition DFT's relaxation, 2 runs (2 atoms): 8 to 12 s each on 4 vCPUs (AMD EPYC).", "VASP, vdW-DF3-opt2 relaxation, 2 runs (2 atoms, 3 steps): 40 s (9×9×9 k-mesh) and 83 s (12×12×12 k-mesh) on 16 vCPUs (AMD EPYC).", "VASP, vdW-DF3-opt2 single point with band energies (2 atoms, 9×9×9 k-mesh, bands at 268 k-points): 53 s on 16 vCPUs (AMD EPYC).", "Together these used 53 vCPU-minutes."]}}